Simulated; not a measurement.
{"formula": "Ba2CaBi2", "space_group": "Cmc2_1", "property": "point defect", "of": {"defect": "interstitial Bi"}, "method": {"name": "HSE06 supercell at one k-point, with the atoms held where r²SCAN+rVV10 left them after a search in PBEsol, and corrected for its size", "program": "VASP 6.6.1, with our DFT code for the band gap and the permittivities, and pydefect 0.10.1 for the correction", "known_error": "This sort of defect wasn't checked systematically, but donors' levels deeper than 0.1 eV were 0.3 eV from measured ones on average, and anion vacancies' 0.5 eV; it binds localised holes less deeply than our study in r²SCAN, by up to 2 eV in the widest gaps."}, "notes": ["Charges from +3 to −3 were calculated, in a supercell of 50 atoms whose images lie 13.2 Å apart. There, at one mean-value k-point, away from Γ, VASP relaxed 25 defect structures with PBEsol, and then, with r²SCAN+rVV10, the best at each charge that the defect held. A relaxation stops, often at its first step in the second functional, once it is predicted to gain under 4 meV more in the first or 8 meV in the second, and that gain is counted. One that runs out of steps may have up to 50 meV left. The size correction (after Kumagai and Oba) uses a static permittivity of 14.4 to 15.3 by axis.", "Each charge's spin was chosen at a k-point that splits degenerate levels, and in PBEsol unless another came close there, so a higher one may be the true one. Only its likeliest places were calculated, so a lower one may have been missed. Only the nearest neighbours are listed, so longer bonds may be left out.", "The remaining notes are on the crystal's structure and ground state.", "Without spin–orbit coupling, the gap in r²SCAN+rVV10 of a compound of Pb, Bi or Po can be far wider than the real one, as it is in PbTe and Bi₂Te₃.", "With spin–orbit coupling a gap in r²SCAN+rVV10 is usually too narrow, so it needn't be nearer the real one than the gap without."], "caution": "Some of these results are doubtful; see the notes after them.", "values": {"host_band_gap_eV": 1.36, "stable_charges": [3, 2, 1, -1], "further_charges_may_be_stable": true, "transition_levels": [{"charges": "+3/+2", "above_valence_band_eV": 0.02, "below_conduction_band_eV": 1.34}, {"charges": "+2/+1", "above_valence_band_eV": 0.04, "below_conduction_band_eV": 1.32}, {"charges": "+1/-1", "above_valence_band_eV": 0.71, "below_conduction_band_eV": 0.66}]}, "structure": {"cell": {"a": 5.169, "b": 19.292, "c": 8.694}, "sites": [["Ba", "4a", 0, 0.0361, 0], ["Ba", "4a", 0, 0.2018, 0.3338], ["Ca", "4a", 0, 0.404, 0.1521], ["Bi", "4a", 0, 0.1762, 0.7428], ["Bi", "4a", 0, 0.438, 0.7903]], "relaxed_in": "r²SCAN+rVV10", "starting_structure": "a calculated one from the Alexandria database"}, "ground_state": {"method": "r²SCAN+rVV10", "program": "our DFT code", "energy_above_hull_meV_per_atom": 1, "magnetic_order": "none"}, "notes_on_the_results": {"notes": ["VASP then ran HSE06 on seven of the defect's structures and on the perfect cell, with the atoms held. Those are the states that were stable in r²SCAN or might become so, and the hybrid hasn't tested any other charge. The valence-band top is the perfect cell's highest level, moved by r²SCAN's step from its k-point to the true top, and the gap of 1.4 eV is HSE06's by our DFT code. These values leave out spin–orbit coupling, which narrows the ground state's gap by 0.37 eV.", "As the Fermi level rises through the gap, the defect's charge goes from +3 to +2, then +1, then −1. (+3/+2) lies 0.02 eV above the valence-band top and 1.34 eV below the conduction-band bottom. (+2/+1) lies 0.04 eV above the valence-band top and 1.32 eV below the conduction-band bottom. (+1/−1) lies 0.71 eV above the valence-band top and 0.66 eV below the conduction-band bottom. It takes more than one electron at once, but there the charge 0 lies 0.07 eV higher, so near that a negative U isn't shown.", "Counting from the valence-band top, the study from r²SCAN+rVV10's energies, in the same gap, has (+2/+1) at 0.07 eV; (+1/0) at 0.67 eV; (0/−1) at 0.67 eV. That study's energy at a charge of 0 isn't plain r²SCAN's, whose self-interaction tends to spread a carrier. The trapped hole's energy is taken from its orbital, as calculated in the same structure without that carrier.", "At a charge of −1, it has 2 Bi at 3.16 to 3.56 Å, 3 Ba at 3.32 to 3.55 Å and 1 Ca at 3.43 Å, and one Ba atom has moved 1.1 Å away from it. At a charge of +1, it has 3 Bi at 3.12 to 3.52 Å and 3 Ba at 3.49 to 3.56 Å. At a charge of +2, with one unpaired electron and 62% of the atoms' spin on two Bi, it has 3 Bi at 3.08 to 3.51 Å and 3 Ba at 3.64 to 3.70 Å, and one Ba atom has moved 0.7 Å away from it. At a charge of +3, it has 4 Bi at 3.10 to 3.31 Å, 1 Ba at 3.64 Å and 1 Ca at 3.64 Å, and one Ba atom has moved 1.0 Å away from it.", "With self-interaction taken out, the study in r²SCAN traps a hole 0.67 eV from the valence-band top, at a charge of 0. Methods can differ by half an eV or more on such a carrier, even on one structure.", "At a charge of +3 at least one starting structure didn't settle, or rearranged the whole cell, and is left out. That near the valence-band top, and at so high a charge, (+3/+2) and (+2/+1) may not lie in the gap at all, given the error of the correction for the cell's size. The search stops at a charge of +3, though the defect has more electrons to lose. So a level may be missing where the Fermi level is low.", "The charge +2 is stable by only 0.01 eV, which is within this method's error, so it may not be stable at all."]}, "run_times": {"this_property": ["Our DFT code, r²SCAN single point, 2 runs (10 atoms): 14 s (24 k-points) and 33 s (120 k-points) on 4 vCPUs (AMD EPYC).", "Our DFT code, r²SCAN single point with band energies, 2 runs (10 atoms, 24 k-points): 16 s (bands at 8 k-points) and 36 s (bands at 49 k-points) on 4 vCPUs (AMD EPYC).", "Our DFT code, HSE06 single point with band energies (10 atoms, 48 k-points, bands at 1 k-point): 1.8 min on 32 vCPUs (AMD EPYC).", "Our DFT code, r²SCAN single point with band energies (10 atoms, 48 k-points, bands at 4 k-points): 19 s on 4 vCPUs (AMD EPYC).", "Our DFT code, r²SCAN DFPT Γ-point phonons, permittivity and Born charges with their ground state (10 atoms, 48 k-points, 324-point k-mesh for the density and further k-points of its own for the field's response): 2.6 min on 16 vCPUs (AMD EPYC).", "pydefect, finite-size charge corrections, 41 runs: 2 to 4 s each on 4 vCPUs, summing to 1.7 min.", "Its runs, timed or not, include those on the perfect crystal, and the semilocal search for the defect's structures."]}}